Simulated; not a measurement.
{"formula": "Ag2WS4", "space_group": "P-42m", "property": "piezoelectric response", "method": {"name": "r²SCAN+rVV10, from the Berry phases and stresses of strained cells, the Born charges and the vibrations at Γ, at 0 K, with the response to a field in r²SCAN", "program": "dft", "known_error": "In our tests of r²SCAN on three crystals like wurtzite, d₃₃ was 2 to 20% from the measured one, and a soft crystal's coefficients, or those whose electrons' and atoms' parts largely cancel, can be much further off."}, "notes": ["The coefficients are the independent ones of one domain, in Voigt's notation, with x along a and y in the plane of a and b. e is for a held strain, and d for a free crystal. Both change sign in the inverted crystal.", "The values leave out spin–orbit coupling.", "The remaining notes are on the crystal's structure and ground state.", "r²SCAN+rVV10 puts Cu's and Ag's filled d levels too high, so such a compound's gap is typically 0.6 to 1.1 eV too narrow, and can close."], "caution": "Some of these results are doubtful; see the notes after them.", "values": {"largest_longitudinal_e_C_per_m2": 0.04, "largest_longitudinal_d_pC_per_N": 4.0, "largest_shear_d_pC_per_N": 7.4, "size_of_hydrostatic_d_pC_per_N": 0.0, "largest_longitudinal_g_mV_m_per_N": 83.5, "largest_thickness_coupling_k2_percent": 0.1, "largest_shear_thickness_coupling_k2_percent": 0.5, "largest_clamped_film_e31f_C_per_m2": 0.07, "largest_harvesting_figure_GPa": 0.1, "e_C_per_m2": {"e14": 0.03, "e36": 0.03}, "d_pC_per_N": {"d14": 7.4, "d36": 5.7}, "elastic_constants_GPa": {"C11": 73.3, "C12": 8.5, "C13": 5.4, "C33": 24.0, "C44": 4.6, "C66": 5.8}}, "structure": {"cell": {"a": 5.859, "c": 5.283}, "sites": [["Ag", "2e", 0.5, 0, 0], ["W", "1a", 0, 0, 0], ["S", "4n", 0.2129, 0.2129, 0.2614]], "relaxed_in": "r²SCAN+rVV10", "starting_structure": "a guess, made by putting other elements into another crystal's structure, and relaxing or resizing it with learned potentials"}, "ground_state": {"method": "r²SCAN+rVV10", "program": "dft", "energy_above_hull_meV_per_atom": 128, "magnetic_order": "none"}, "notes_on_the_results": {"notes": ["The longitudinal e is largest in size along (x, y, z) = (0.58, 0.58, 0.58), at +0.04 C/m². Of that, −0.23 comes from the electrons with the atoms held, and +0.27 from the atoms' shifts, to which the vibration at 421 cm⁻¹ (81% S and 18% W, by kinetic energy) gives +0.23.", "A plate's most nearly longitudinal thickness vibration has a coupling k² of up to 0.1%, with the plate's normal along (x, y, z) = (0.47, 0.47, 0.75). Along it, the static permittivity with the cell held is 5.1, and the stiffness against stretching is 24 GPa. A shear thickness vibration's k² is up to 0.5%, with the normal along the lattice's [110]. Its motion is along (x, y, z) = (0.00, 0.00, 1.00), with an e of 0.03 C/m² in size and a stiffness at zero field of 4.6 GPa. The static permittivity along that normal is 5.7.", "In a film that its substrate holds in the plane, the transverse coefficient e₃₁,f, which is the charge on its faces for a stretch in the plane, is up to 0.07 C/m² in size, with the film's normal along (x, y, z) = (0.27, 0.67, 0.70). With that normal, e₃₁,f is −0.07 C/m² for a stretch along (x, y, z) = (0.96, −0.18, −0.20), against −0.02 for one across that. Of the −0.07, +0.37 comes from the electrons with the atoms held, and −0.44 from the atoms' shifts, to which the vibration at 421 cm⁻¹ (81% S and 18% W, by kinetic energy) gives −0.29. The harvesting figure e₃₁,f²/ε is up to 0.10 GPa, with the normal along (x, y, z) = (0.27, 0.61, 0.74), where the film's relative permittivity is 5.1.", "In size, the largest longitudinal d is 4.0 pC/N, along (x, y, z) = (0.58, 0.58, 0.58). The largest voltage coefficient g of a plate with electrodes on its faces, which is d over the free crystal's permittivity, both along its normal, is 83.5 mV m/N, along (x, y, z) = (0.56, 0.56, 0.60). The largest shear coefficient of any cut is 7.4 pC/N in size, with the field along a, and the shear in the plane normal to the field. The crystal isn't polar, so an equal pressure on all sides gives no polarisation.", "No total e here reaches 0.1 C/m², and two programs' values can differ by 0.02 C/m², so e and the figures that follow from it are rough.", "The remaining notes are on the crystal's structure and ground state.", "Another structure of this formula, one built by analogy with a form of Cu₂WS₄, in space group I-42m, lies 21 meV per atom below the crystal."]}, "run_times": {"this_property": ["r²SCAN+rVV10 finite-difference Γ-point phonons with their ground state (7 atoms, 128 k-points): 21 s on 16 vCPUs (AMD EPYC).", "r²SCAN DFPT permittivity and Born charges with their ground state (7 atoms, 128 k-points, further k-points of its own for the field's response): 10 s on 16 vCPUs (AMD EPYC).", "r²SCAN+rVV10 single point with Berry-phase polarisation, 5 runs (7 atoms, 252 k-points): 19 to 39 s each on 4 vCPUs (Intel Xeon), summing to 2.3 min.", "Together these used 17 vCPU-minutes."]}}